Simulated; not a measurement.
{"property": "core-level binding energies and their shifts (XPS)", "surface": "bare Si₀.₅Ge₀.₅(100), with buckled dimers (p(2×2))", "species": "F2 (fluorine), after a reaction on the surface. It is split into 2 × F (bonded to the surface's Si). Within the adsorbate 1 F–F bond opened.", "structure_from": "r²SCAN+rVV10 in our DFT code relaxed it, after a search with a learned potential. That search was for the whole adsorbate and met this product on the way, so other products may lie lower, and the barrier to it wasn't calculated. In that functional it lies at -9.25 eV from the clean slab and the free adsorbate.", "series": ["Core levels of the products of the adsorption of fluorinating gases on bare Si₀.₅Ge₀.₅(100), with buckled dimers (p(2×2)), changing the gas", "Core levels of the products of the adsorption of F2 on the bare (100) faces of group IV, changing the crystal", "Core levels of the products of the adsorption of F2 on Si₀.₅Ge₀.₅(100), changing how the surface is ended"], "slab": "The slab was cut from the bulk crystal, with 7 atomic layers and an H-capped back. The lowest 2 layers and their H are held. Here its cell has 28 Si, 28 Ge, 16 H and 2 F in all, on 1.22 nm², which makes 0.82 of the added species per nm². The alloy is one random arrangement, with each layer half Ge and every dimer Si–Ge, whereas Ge gathers at a real face.", "definition": "A binding energy is the energy that takes one electron out of that atom's core shell, with the other electrons relaxed and the nuclei held, as in the main line of an X-ray photoelectron spectrum (XPS). It counts from the clean face's vacuum level, with the substrate's own lines held where they are on the clean face, as spectra are aligned in practice. A measured spectrum counts from the sample's Fermi level, and so lies several eV lower, so it's the distances between the lines here, the substrate's included, that compare with one. A shift is this line less the other, so that a positive one is a higher binding energy. Its initial-state part is the change in the depth of the shell's Kohn–Sham level without a hole, and its final-state part is the rest, which is negative where the hole is better screened. Satellites, multiplets and vibrations are left out.", "method": "Plane-wave PAW DFT in VASP 6.6.1, in r²SCAN, HSE06 and PBEsol, all on that one structure, with a cutoff of 450 eV, real-space projectors, Gaussian smearing of 0.05 eV, a shifted 2×2 mesh, and the Coulomb kernel cut off across the vacuum. The PAW files are Si_GW, Ge_d, H and F. Each energy is the difference of two self-consistent total energies, with and without the hole (ΔSCF). The hole is spherical and has no spin, and the rest of the core is frozen. The runs have no spin. The electron leaves the slab. Our own classical correction turns the thin slab, with a hole in every cell, into a thick solid with one hole. It treats the hole as a charge in a layered dielectric (after Komsa and Pasquarello, Phys. Rev. Lett. 110, 095505, 2013), whose permittivity is the slab's own answer to a field in r²SCAN. With a hole the bands' fillings are held, with few or no empty bands, so VASP's warnings of too few bands and of their order are expected. The energy is minimised until a step gains under 3 meV, or for at most 16 steps (twice, if those still gain over 30), in PBEsol from the ground state's orbitals, and then in each other functional from the last one's. That aims at the state which grows out of the ground state, though where the hole pulls an empty level down, electrons can drift into it. Ge's 3d shell is in the valence, so a hole in its 3p shell stands in for one in 3d. HSE06 took one point of that mesh, plus r²SCAN's change from there to the whole mesh. Charges are Bader's, from critic2, and count the hole's own. They're only a rough guide to a shift, since a hole makes its atom's basin swell, and the border between two atoms of one element moves easily. So a species' gain of Bader electrons overstates what the hole draws from the slab, most of all where its atom is bonded to the surface. A bond here is a distance within about 0.4 Å of the sum of two covalent radii.", "scale": "The calculation gives only differences, so each functional is made to match one measured line of each element, which no shift depends on: F 1s at 694.31 eV in HF gas (as given by Beach, 1985); Si 2p3/2 at 107.1 eV in SiH4 gas (our estimate from the 107.3 eV that Ozaki et al., 2016 give for Si 2p, which we take for the doublet's centre); Ge 3d5/2 at 36.85 eV in GeH4 gas (our estimate from the unresolved doublet's 36.9 eV in Perry and Jolly, 1973, on a later calibration).", "known_errors": "Our lab check was on bare and ended faces of Si, Ge, diamond and SiC, small organic molecules on Si and Ge, and bare III–V faces. r²SCAN missed 31 measured shifts between two lines of one element in one sample by 0.12 eV on average, or 25% of their mean size (HSE06 by 0.12 eV and PBEsol by 0.14 eV), and by 0.6 at most, and had the right sign in 24 of the 25 of 0.2 eV or more. It missed 6 distances between lines of unlike elements by 0.17 eV on average, or 0.06% (HSE06 by 0.16 eV and PBEsol by 0.24 eV), and by 0.3 at most. In a change of those from one species or surface to another it missed by 0.23 eV, or 25% of the changes' mean size. That met our own marks. On the molecules by which we chose the PAW files, r²SCAN's shifts differed on average from those of all-electron PySCF, whose whole core relaxes, by 0.03 eV for F (3%; 8 molecules; 0.01 eV in the final-state part alone), 0.18 eV for Si (7%; 6 molecules; 0.11 eV in the final-state part alone) and 0.04 eV for Ge (1%; 5 molecules; 0.10 eV in the final-state part alone). In tests on a few insulators and semiconductors, a line moved by 0.03 eV on average and 0.16 at most with the holes twice as far apart, at the same coverage (21 holes, in PBEsol); by 0.03 eV on average and 0.10 at most with a thicker slab (9 holes, in PBEsol); by 0.01 eV on average and 0.08 at most with a finer k-mesh (15 holes, in PBEsol); by 0.03 eV on average and 0.13 at most with a cutoff of 600 eV and exact projectors (9 holes, in r²SCAN). Between our thin slabs of one compound, the distance of the substrate's own lines from each other varies by up to about 0.4 eV (0.7 in SrTiO₃). No shift of a surface species from a free molecule was checked against measurements, and such a one also has the error of the face's vacuum level. The lines are for this coverage, and include the field of the species in the other cells. In three PBEsol tests outside metals, a quarter of the coverage moved a line by 0.14 to 0.37 eV, or 14 to 27% of the species' change to the vacuum level. A line also depends on its structure: bonds 0.02 Å shorter moved one molecule's Hf 4f by 0.22 eV.", "substrate": {"about": "Its own lines are of a hole on one atom near the clean slab's middle, which is only 4 Å under its outermost atoms, moved by their initial-state shifts to the mean of that element's atoms there.", "binding_energy_eV": {"Si 2p3/2": {"r²SCAN": 104.21, "HSE06": 104.23, "PBEsol": 104.29}, "Ge 3d5/2": {"r²SCAN": 33.92, "HSE06": 33.94, "PBEsol": 33.93}}, "standard_deviation_of_those_atoms'_levels_in_r²SCAN_eV": {"Si": 0.13, "Ge": 0.08}, "electronic_permittivity_in_the_slab's_middle_in_r²SCAN": 14.2, "change_of_the_vacuum_level_from_the_clean_face's_in_r²SCAN_eV": 0.36}, "lines": [{"line": "F 1s", "atom": "F1", "which_is": "F, bonded to Si of the surface", "atoms_like_it_with_itself": 2, "bond_lengths_ang": {"surface Si": [1.61]}, "height_over_the_clean_face's_outermost_heavy_atom_ang": 1.1, "binding_energy_eV": {"r²SCAN": 690.08, "HSE06": 689.93, "PBEsol": 690.03}, "shifts": [{"from": "free F2's F bonded to F", "eV": {"r²SCAN": -6.66, "HSE06": -6.8, "PBEsol": -6.81}, "initial-state_part_in_r²SCAN_eV": -3.31, "final-state_part_in_r²SCAN_eV": -3.35}], "in_r²SCAN": {"bader_charge_without_and_with_the_hole_e": [-0.86, -0.06], "species'_gain_of_bader_electrons_with_the_hole": 0.19, "range_of_the_like_atoms'_initial-state_shifts_from_this_one_eV": [0.0, 0.33], "correction_for_the_hole's_images_already_included_eV": 2.43}}, {"line": "Si 2p3/2", "atom": "Si2", "which_is": "surface Si bonded to Si and 2 Ge, and to F of the species", "atoms_like_it_with_itself": 1, "bond_lengths_ang": {"Si": [2.36], "Ge": [2.4, 2.47], "species F": [1.61]}, "height_over_the_clean_face's_outermost_heavy_atom_ang": -0.5, "binding_energy_eV": {"r²SCAN": 105.3, "HSE06": 105.37, "PBEsol": 105.27}, "shifts": [{"from": "the substrate's own line", "eV": {"r²SCAN": 1.09, "HSE06": 1.14, "PBEsol": 0.98}, "initial-state_part_in_r²SCAN_eV": 0.78, "final-state_part_in_r²SCAN_eV": 0.31}], "in_r²SCAN": {"bader_charge_without_and_with_the_hole_e": [0.95, 0.21], "correction_for_the_hole's_images_already_included_eV": 2.16}}, {"line": "Si 2p3/2", "atom": "Si3", "which_is": "surface Si bonded to 3 Ge, and to F of the species", "atoms_like_it_with_itself": 1, "bond_lengths_ang": {"Ge": [2.41, 2.43, 2.5], "species F": [1.61]}, "height_over_the_clean_face's_outermost_heavy_atom_ang": -0.4, "binding_energy_eV": {"r²SCAN": 105.04, "HSE06": 105.06, "PBEsol": 105.06}, "shifts": [{"from": "the substrate's own line", "eV": {"r²SCAN": 0.83, "HSE06": 0.83, "PBEsol": 0.77}, "initial-state_part_in_r²SCAN_eV": 0.55, "final-state_part_in_r²SCAN_eV": 0.28}], "in_r²SCAN": {"bader_charge_without_and_with_the_hole_e": [1.06, 0.44], "correction_for_the_hole's_images_already_included_eV": 2.18}}], "agreement_of_the_functionals": {"shifts_whose_sign_they_agree_on": 3, "shifts_whose_sign_they_disagree_on": 0, "their_mean_span": "0.13 eV, or 4% of the shifts' mean size"}, "clean_face's_top_atoms'_binding_energies_in_r²SCAN_eV": ["Si bonded to 3 Ge, 0.9 Å deep: 104.36", "Si bonded to Si and 2 Ge, 0.9 Å deep: 104.31", "Si bonded to 2 Si and Ge, 0.9 Å deep: 104.28", "Si bonded to Si and 3 Ge, 1.6 Å deep: 104.17"], "structure": {"about": "In Å, with z along the outward normal. The atoms with lines are numbered, and the rest of the species and the slab's nearest atoms follow.", "cell_ang": [[11.067, 0.0, 0.0], [0.0, 11.067, 0.0], [0.0, 0.0, 21.0]], "atoms": ["F1 0.00 0.00 0.00", "Si2 -4.92 -0.42 -1.58", "Si3 -0.43 0.59 -1.44", "F -5.09 -0.16 -0.01", "Si -3.82 1.35 -2.70", "Ge -6.77 -1.57 -2.59", "Ge 1.51 1.43 -2.59", "Ge -1.13 -1.31 -2.77", "Ge -3.21 -2.17 -1.91", "Ge -2.23 2.29 -1.05", "Ge -5.33 -2.72 -4.21", "Si -2.61 0.00 -4.22", "Ge 0.24 2.74 -4.19", "Si -1.21 3.89 -2.60"]}, "run_times": ["the ground state of a slab in VASP, in PBEsol and then r²SCAN, with its answer to a field (74 atoms): 995 s on 16 vCPUs (AMD EPYC).", "the ground state of a slab in VASP, in PBEsol and then r²SCAN and then HSE06 (74 atoms): 946 s on 16 vCPUs (Intel Xeon).", "a core hole of a slab in VASP, in PBEsol and then r²SCAN, 3 runs (74 atoms): 331 to 481 s each on 16 vCPUs (AMD EPYC).", "a core hole of a slab in VASP, in PBEsol and then r²SCAN and then HSE06, 3 runs (74 atoms): 588 to 1,017 s each on 16 vCPUs (AMD EPYC, Intel Xeon)."]}